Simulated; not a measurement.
{"material": "amorphous As₃₄Ag₂₁Se₂₃S₂₂", "family": "selector and phase-change alloys", "design": {"base": "As", "second": "S", "second_percent": 22, "third": "Ag", "third_percent": 21, "fourth": "Se", "fourth_percent": 23}, "nominal_atomic_percent": {"Ag": 21.0, "As": 34.0, "S": 22.0, "Se": 23.0}, "method": "One cell of this glass, which learned potentials quenched from the melt and DFT then relaxed. One cell's values scatter about the glass's. The melts were cooled under a load, which was chosen to bring six trial glasses near their measured densities. So fast a quench leaves more disorder than a real glass has, and the composition may really crystallise or unmix. VASP then calculated the cells in r²SCAN+rVV10 at one k-point, without spin. A cell counts as relaxed if no force is over 0.15 eV/Å. A learned potential proposes how the ions follow a strain or a field, and directions in which it slides are pinned. That can leave one cell's modulus a fifth too high. The moduli are Voigt's averages, an upper bound. Neighbours are counted within 0.4 Å of the sum of their covalent radii but not across four-membered rings, and their means are over the atoms. The mean bond length averages each kind of bond's median. The formation energy is from the elements' crystals and molecules, whose runs had their own cutoff and k-meshes, with no correction. The electrons' responses are plain r²SCAN's. The spectrum is of independent electrons on a finer mesh, with the empty bands raised by HSE06's shift. Tauc's line is fitted where α is 100,000 to 400,000 per cm. The index is at 1550 nm, from that spectrum alone. The index leaves out the defects' absorption, below the Tauc gap or under 0.25 eV in r²SCAN. A nearly gapless cell's index can be a fifth from the others'.", "check_against_measurements": {"summary": "Against measurements on chalcogenide films and glasses, this method's mean error, and its root-mean-square error in a change, were: density 3% low and 4% (32 cases, and 1 with no value); Young's modulus 14% low and 20% (32 cases); index 7% high and 11% (18 cases); dielectric constant κ 4% high and 24% (8 cases, and 2 with no value); Tauc gap 22% low and 29% (27 cases). Over amorphous materials of all sorts, they were 1% high and 2% for 50 bond lengths, and 1% high and 13% for 53 coordination numbers. Between like materials the Tauc gap did no better than predicting no change. There were too few cases to judge dielectric constant κ. No formation energy or thermal conductivity was compared.", "properties": {"density": {"bar": "met", "least_change_taken_as_resolved": "10%"}, "Young's modulus": {"bar": "missed, with an error in a change of 20%, against a bar of 13% and 44% for predicting no change", "least_change_taken_as_resolved": "22%"}, "refractive index": {"bar": "missed, with an error in a change of 11%, against a bar of 3.5% and 22% for predicting no change", "least_change_taken_as_resolved": "13%"}, "mean bond length": {"bar": "missed, with an error in a change of 2.7% among films, against a bar of 2% and 22% for predicting no change", "least_change_taken_as_resolved": "4%"}, "mean coordination number": {"bar": "missed, with an error in a change of 13% (15% among films), against a bar of 10% and 69% for predicting no change", "least_change_taken_as_resolved": "17%"}}, "failed": {"Tauc gap, between like materials": "an error in a change of 29%, against a bar of 9% and 24% for predicting no change"}}, "atoms_in_the_cell": {"Ag": 21, "As": 33, "S": 22, "Se": 23}, "density_g_per_cm3": 5.132, "youngs_modulus_gpa": 27.614, "mean_coordination": 3.495, "mean_bond_length_angstrom": 2.539, "formation_energy_ev_per_atom": -0.025, "bulk_modulus_gpa": 27.891, "shear_modulus_gpa": 10.342, "failures": [], "structure_from_the_learned_potential": {"cubic_cell_side_angstrom": 13.156, "positions_angstrom": {"Ag": [[6.856, 10.144, 8.324], [11.575, 7.752, 8.406], [9.393, 4.369, 4.395], [1.676, 7.593, 7.511], [6.806, 6.148, 3.629], [2.225, 9.826, 1.354], [4.732, 3.861, 2.395], [10.609, 3.024, 11.815], [4.107, 9.368, 12.231], [8.877, 6.364, 8.65], [5.337, 0.786, 13.068], [0.396, 11.428, 7.755], [12.624, 1.65, 4.415], [6.041, 2.162, 4.851], [1.35, 2.21, 11.972], [4.139, 12.457, 10.5], [6.265, 3.872, 10.963], [11.222, 5.143, 9.885], [0.563, 6.282, 3.642], [12.923, 5.505, 6.213], [8.516, 9.985, 5.908]], "As": [[5.362, 7.262, 6.827], [1.36, 1.919, 7.088], [10.663, 9.743, 0.132], [12.295, 4.633, 1.367], [9.776, 12.659, 3.272], [2.819, 0.285, 2.08], [10.804, 11.535, 8.489], [2.292, 5.067, 9.072], [0.315, 13.096, 2.08], [7.7, 10.377, 11.566], [11.52, 2.151, 7.536], [9.868, 8.13, 11.572], [1.204, 8.205, 10.39], [12.41, 8.337, 4.664], [2.945, 11.111, 8.561], [4.549, 10.222, 4.673], [5.682, 12.337, 3.794], [2.848, 5.658, 12.353], [12.012, 10.209, 3.087], [7.582, 4.219, 7.392], [2.806, 7.469, 4.182], [5.588, 11.657, 1.413], [9.963, 7.912, 5.085], [4.843, 11.142, 7.038], [2.386, 13.097, 5.995], [9.285, 6.248, 13.027], [2.125, 1.503, 4.115], [8.529, 0.57, 9.369], [7.001, 6.997, 0.569], [7.882, 11.501, 0.647], [8.379, 2.795, 1.791], [1.123, 12.348, 11.493], [3.327, 2.837, 8.354]], "S": [[11.362, 12.603, 4.827], [2.018, 7.836, 12.511], [2.338, 5.961, 5.759], [1.27, 5.217, 1.523], [2.867, 11.62, 12.603], [7.328, 1.482, 11.812], [6.507, 1.783, 2.306], [8.256, 2.784, 5.847], [6.452, 11.642, 10.29], [10.422, 6.299, 6.564], [8.929, 1.518, 13.067], [9.565, 13.038, 7.379], [11.847, 7.314, 10.923], [4.066, 5.747, 10.315], [9.971, 1.726, 3.047], [4.542, 0.198, 6.718], [5.977, 5.232, 5.987], [6.685, 7.581, 8.517], [0.947, 11.072, 3.131], [13.151, 0.801, 8.54], [13.039, 9.162, 6.668], [12.627, 4.043, 8.192]], "Se": [[12.067, 4.152, 3.809], [12.442, 2.451, 0.369], [10.23, 12.425, 10.662], [12.559, 12.313, 0.053], [8.734, 9.473, 1.624], [3.341, 8.86, 9.244], [3.255, 2.143, 0.736], [9.47, 9.596, 8.32], [5.917, 4.902, 0.149], [4.296, 6.47, 2.689], [0.982, 4.724, 11.062], [9.904, 2.592, 9.263], [4.821, 9.426, 1.783], [3.428, 1.82, 10.48], [9.331, 6.645, 3.157], [7.836, 12.302, 4.859], [6.311, 2.706, 8.663], [6.381, 8.702, 4.977], [8.799, 5.009, 11.045], [6.368, 8.256, 11.683], [3.632, 3.165, 4.765], [12.307, 8.5, 1.336], [0.028, 10.295, 10.534]]}}, "structure_relaxed_by_dft": {"cubic_cell_side_angstrom": 13.292, "positions_angstrom": {"Ag": [[6.973, 10.341, 8.312], [11.637, 7.956, 8.415], [9.601, 4.294, 4.498], [1.647, 7.843, 7.384], [7.101, 5.957, 3.864], [2.29, 9.945, 1.259], [3.966, 4.12, 2.26], [10.649, 3.157, 11.938], [4.141, 9.65, 12.127], [8.982, 6.508, 8.661], [5.385, 1.206, 0.059], [0.816, 11.581, 7.831], [12.755, 1.469, 4.375], [6.101, 2.45, 4.728], [1.267, 2.203, 12.068], [4.308, 12.588, 10.79], [6.617, 3.862, 11.254], [11.381, 5.385, 9.977], [0.51, 6.234, 3.667], [13.094, 5.568, 6.281], [8.604, 10.04, 5.94]], "As": [[5.506, 7.489, 6.788], [1.432, 2.017, 7.191], [10.631, 9.768, 0.272], [12.408, 4.559, 1.412], [9.804, 12.69, 3.406], [2.86, 0.13, 2.144], [11.041, 11.685, 8.33], [2.372, 5.16, 9.283], [0.361, 13.088, 2.107], [7.791, 10.464, 11.751], [11.761, 2.349, 7.639], [9.817, 8.192, 11.845], [1.103, 8.34, 10.458], [12.54, 8.36, 4.706], [3.262, 11.102, 8.779], [4.732, 10.143, 4.36], [5.753, 12.448, 3.818], [2.941, 5.939, 12.499], [12.147, 10.189, 3.097], [7.607, 4.382, 7.451], [2.705, 7.45, 4.288], [5.658, 11.863, 1.407], [10.092, 7.904, 5.12], [4.877, 11.141, 7.052], [2.4, 13.245, 6.235], [9.278, 6.248, 13.269], [2.127, 1.348, 4.192], [8.804, 0.575, 9.295], [6.973, 6.98, 0.66], [7.97, 11.593, 0.698], [8.462, 2.651, 1.796], [1.072, 12.638, 11.68], [3.389, 2.859, 8.595]], "S": [[11.454, 12.62, 4.888], [1.994, 8.117, 12.565], [2.307, 5.964, 5.905], [1.239, 5.235, 1.527], [2.854, 11.851, 12.728], [7.331, 1.438, 11.912], [6.608, 1.639, 2.34], [8.223, 2.867, 5.949], [6.535, 11.643, 10.397], [10.574, 6.306, 6.612], [8.997, 1.486, 13.057], [9.806, 13.271, 7.296], [11.821, 7.609, 10.978], [4.156, 5.813, 10.528], [10.05, 1.619, 3.08], [4.557, 0.092, 6.942], [5.974, 5.32, 6.083], [6.769, 7.749, 8.524], [0.973, 11.064, 3.11], [0.028, 0.932, 8.639], [13.08, 9.328, 6.685], [12.825, 4.233, 8.379]], "Se": [[12.258, 4.055, 3.871], [12.488, 2.397, 0.311], [10.482, 12.585, 10.532], [12.703, 12.242, 0.067], [8.668, 9.517, 1.729], [3.344, 8.788, 9.274], [3.116, 2.112, 0.837], [9.557, 9.802, 8.35], [6.005, 4.777, 0.31], [4.388, 6.55, 2.941], [1.084, 4.858, 11.348], [10.08, 2.669, 9.343], [4.875, 9.574, 1.835], [3.399, 1.772, 10.661], [9.512, 6.61, 3.176], [7.86, 12.424, 5.01], [6.174, 3.098, 8.854], [6.61, 8.716, 4.849], [8.937, 5.148, 11.138], [6.363, 8.364, 11.916], [3.604, 3.094, 4.728], [12.334, 8.47, 1.381], [0.179, 10.566, 10.33]]}}, "run_times": ["melt and quench on the learned potential PET-MAD-S 1.6 (with VASP's single points, to correct its pressure), 6 runs (99 to 101 atoms): 3,956 to 4,280 s each on 4 vCPUs (AMD EPYC, Intel Xeon).", "r²SCAN+rVV10 relaxation in VASP, 6 runs (99 to 101 atoms): 509 to 2,115 s each on 16 vCPUs (AMD EPYC, Intel Xeon).", "a step, with no result, 4 runs: 83 to 141 s each on 16 vCPUs (AMD EPYC, Intel Xeon).", "r²SCAN+rVV10 elastic constants in VASP, 6 runs (99 to 101 atoms): 745 to 1,544 s each on 16 vCPUs (AMD EPYC, Intel Xeon).", "HSE06 levels in VASP, 4 runs (99 to 101 atoms): 277 to 334 s each on 16 vCPUs (AMD EPYC).", "r²SCAN optical spectrum in VASP, 4 runs (99 to 101 atoms): 554 to 976 s each on 16 vCPUs (AMD EPYC)."]}